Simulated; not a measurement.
{"formula": "AgSiF5", "space_group": "C2/c", "property": "electric field gradients and quadrupole couplings", "method": {"name": "r²SCAN", "program": "dft", "known_error": "In our tests on 74 crystals, 83 quadrupole couplings of various elements lay typically 10% from the measured ones, and within 25% four times in five, though small ones can be far off."}, "notes": ["The gradients are for atoms at rest. Vzz is the tensor's principal value of largest size. A site's number counts its element's sites in the structure's order.", "The remaining notes are on the crystal's structure and ground state.", "r²SCAN puts Cu's and Ag's filled d levels too high, so such a compound's gap is typically 1 to 2 eV too narrow, and can close."], "caution": "Some of these results are doubtful; see the notes after them.", "structure": {"cell": {"a": 8.419, "b": 6.61, "c": 7.034, "beta": 112.15}, "sites": [["Ag", "4e", 0, 0.4816, 0.25], ["Si", "4a", 0, 0, 0], ["F", "4e", 0, 0.053, 0.25], ["F", "8f", 0.0684, 0.2349, -0.0064], ["F", "8f", 0.1998, 0.0803, 0.6046]], "relaxed_in": "r²SCAN", "starting_structure": "a calculated one from the Alexandria database"}, "values": {"sites": {"Ag": {"Vzz_1e21_V_per_m2": 4.46, "asymmetry": 0.91, "Vzz_axis": "at 86° to its shortest bond (to F)"}, "Si": {"Vzz_1e21_V_per_m2": 6.45, "asymmetry": 0.14}, "F1": {"Vzz_1e21_V_per_m2": 17.7, "asymmetry": 0.19}, "F2": {"Vzz_1e21_V_per_m2": 12.9, "asymmetry": 0.3}, "F3": {"Vzz_1e21_V_per_m2": 14.1, "asymmetry": 0.07}}}, "ground_state": {"method": "r²SCAN", "program": "dft", "energy_above_hull_meV_per_atom": 40, "magnetic_order": "none"}, "notes_on_the_results": {"notes": ["By Löwdin's projections, Ag's d orbitals hold 9.98 electrons, and dxy + dx²−y² − (dxz + dyz)/2 − dz² is 0.00, with z along the axis of Vzz. These counts move charge from anions to cations, so they compare only between sites with like neighbours, and to about 0.03 electron. A positive imbalance makes Vzz more positive, but uneven p orbitals, which aren't counted, often outweigh it.", "Where the asymmetry is near 1, Vzz's sign and axis say little."]}, "run_times": {"this_property": ["r²SCAN single point with electric field gradients (14 atoms, 245 k-points): 6 s on 16 vCPUs (AMD EPYC).", "r²SCAN single point (14 atoms, 245 k-points): 9 s on 16 vCPUs (Intel Xeon).", "Together these used 4.0 vCPU-minutes."]}}